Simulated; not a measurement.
{"formula": "BaPd3Au2", "space_group": "P6/mmm", "property": "band gap", "method": {"name": "HSE06, without phonons or spin–orbit coupling", "program": "dft", "known_error": "In our tests HSE06 closed several narrow gaps, of up to 0.3 eV, and an optical one of 0.75 eV. A zero can also be false where the real crystal has a lower symmetry."}, "structure": {"cell": {"a": 5.671, "c": 4.42}, "sites": [["Ba", "1a", 0, 0, 0], ["Pd", "3g", 0.5, 0, 0.5], ["Au", "2c", "1/3", "2/3", 0]], "relaxed_in": "r²SCAN", "starting_structure": "a calculated one from the Open Quantum Materials Database"}, "values": {"band_gap_eV": 0.0, "band_gap_with_spin_orbit_eV": null}, "ground_state": {"method": "r²SCAN", "program": "dft", "energy_above_hull_meV_per_atom": 0, "band_gap_eV": 0.0, "band_gap_with_spin_orbit_eV": 0.0, "magnetic_order": "none"}, "notes_on_the_results": {"notes": ["HSE06 with spin–orbit coupling wasn't run, since so plain a metal would have no gap with it either."]}, "run_times": {"this_property": ["HSE06 single point with band energies (6 atoms, 150 k-points, bands at 7 k-points): 85 s on 16 vCPUs (AMD EPYC)."]}}